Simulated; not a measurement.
{"formula": "V4Ru4Pt5", "space_group": "I4/m", "property": "orbital make-up of the electronic states", "method": {"name": "r²SCAN, with Löwdin's projections of the states", "program": "our DFT code", "known_error": "In our tests on 61 crystals, our DFT code and VASP agreed within 0.05 eV on a centre and 1 point on a share nine times in ten, but another choice of orbitals often changes a share by 10 to 60% of itself, and typically moves a centre by 0.1 eV, or by 0.3 for an early metal's d and 0.7 for a metal's p."}, "notes": ["Our DFT code projects the states on free atoms' orbitals, made orthogonal by Löwdin's method, and our own script averages over energy, so counts and shares are approximate.", "A shell's centre is the mean energy of the middle 80% of its filled states, over all its element's atoms, and its marks are the means around their 10% and 90% points. Its count includes its share of the bonds, so a formally empty shell has one too.", "Energies are from the Fermi level, and states are counted down to −12 eV, or −17 for V 3d. A shell may have gaps between its marks, so its centre is a mean and needn't be a level. Weight in a distant band can pull a mark far out, and the centre too.", "Densities of states are of both spins, and are converged to about 5%, except beside narrow peaks and in dips. Those at the Fermi level are averaged over about 0.1 eV, so beside a steep edge they take in its tail.", "The rest of the states lies in shells that aren't named, such as most elements' outer s, or in no orbital, as between the atoms. Most metals' empty p shells aren't projected on, so their neighbours' counts and shares take in part of that weight.", "These states are calculated without spin–orbit coupling, which would split Pt 5d.", "The remaining notes are on the crystal's structure and ground state.", "r²SCAN can give a metal moments that are too large, or that the real one lacks, and can choose the wrong order."], "values": {"filled_shells": {"V 3d": {"electrons_per_atom": 3.8, "centre_eV": -2.2, "lower_mark_eV": -5.4, "upper_mark_eV": -0.3}, "Ru 4d": {"electrons_per_atom": 7.3, "centre_eV": -2.87, "lower_mark_eV": -5.4, "upper_mark_eV": -0.7}, "Pt 5d": {"electrons_per_atom": 8.9, "centre_eV": -4.27, "lower_mark_eV": -6.4, "upper_mark_eV": -1.7}}, "states_at_the_fermi_level_per_eV_per_atom": 0.77, "mean_states_per_eV_per_atom_in_ranges_from_the_fermi_level": {"−1.5 to 0 eV": 0.93, "−0.3 to 0 eV": 0.91, "0 to 0.3 eV": 0.82, "0 to 1.5 eV": 1.15}, "shares_at_the_fermi_level_percent": {"V 3d": 38, "Ru 4d": 34, "Pt 5d": 18, "the rest": 11}, "states_at_the_fermi_level_per_eV_per_atom_of_its_element": {"V 3d": 0.94, "Ru 4d": 0.85, "Pt 5d": 0.35}}, "structure": {"cell": {"a": 9.765, "c": 3.849}, "sites": [["V", "8h", 0.1466, 0.237, 0], ["Ru", "8h", 0.0803, 0.6141, 0], ["Pt", "2a", 0, 0, 0], ["Pt", "8h", 0.3046, 0.4538, 0]], "relaxed_in": "r²SCAN", "starting_structure": "a calculated one from the Alexandria database"}, "ground_state": {"method": "r²SCAN", "program": "our DFT code", "energy_above_hull_meV_per_atom": 105, "magnetic_order": "ferromagnetic"}, "notes_on_the_results": {"notes": ["Within 1.5 eV of the Fermi level the density of states, per eV and atom and averaged over about 0.1 eV, is highest (1.40) at +1.35 eV. Within 1.5 eV of the Fermi level it is lowest (0.75) at +0.05 eV."]}, "run_times": {"this_property": ["Our DFT code, r²SCAN single point with density of states (13 atoms, 10×10×10 k-mesh, 18×18×18 k-mesh for the density of states, spin-polarised): 11 min on 16 vCPUs (Intel Xeon)."]}}